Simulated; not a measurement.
{"formula": "C2H6NI2", "space_group": "P-1", "property": "Bader charges", "method": {"name": "r²SCAN+rVV10, with Bader's analysis of the density", "program": "our DFT code", "known_error": "In our tests on over 100 crystals, our DFT code's and VASP's mean charges of an element differed by 0.01 e in the median, and by about 0.3 e at most, in perchlorates, where our DFT code's match a calculation with all the electrons."}, "notes": ["Sites are numbered by element in the order of the structure's list, and are given only where an element's atoms differ by 0.05 e or more.", "A Bader charge is not an oxidation state: in a salt it's usually smaller, and in an alloy it also counts how the atoms share the space.", "Our own script averages the atoms' charges, and gives any maximum of the density on a bond between two like atoms of a non-metal or metalloid to those atoms.", "The values leave out spin–orbit coupling.", "The remaining notes are on the crystal's structure and ground state.", "With spin–orbit coupling a gap in r²SCAN+rVV10 is usually too narrow, so it needn't be nearer the real one than the gap without."], "caution": "The crystal's structure or ground state is in some doubt; see the notes after the results.", "values": {"mean_charges_e": {"C": 0.26, "H": 0.22, "N": -1.1, "I": -0.37}, "charges_of_unlike_sites_e": {"H1": 0.46, "H2": 0.11, "H3": 0.11, "H4": 0.09, "H5": 0.09, "H6": 0.47, "I1": -0.6, "I2": -0.14}, "mean_basin_volumes_Å3": {"C": 8.0, "H": 5.1, "N": 10.1, "I": 49.2}}, "structure": {"cell": {"a": 6.517, "b": 7.391, "c": 8.082, "alpha": 63.67, "beta": 66.5, "gamma": 69.41}, "sites": [["C", "2i", 0.1076, 0.3259, 0.1357], ["C", "2i", 0.1141, 0.5344, 0.7967], ["H", "2i", 0.0044, 0.2574, 0.9573], ["H", "2i", 0.1147, 0.1686, 0.239], ["H", "2i", 0.1224, 0.5244, 0.6635], ["H", "2i", 0.256, 0.3782, 0.1155], ["H", "2i", 0.2638, 0.588, 0.7719], ["H", "2i", 0.2857, 0.2305, 0.9021], ["N", "2i", 0.1291, 0.3224, 0.9462], ["I", "2i", 0.2725, 0.755, 0.1958], ["I", "2i", 0.27, 0.0764, 0.5896]], "relaxed_in": "r²SCAN+rVV10", "starting_structure": "a measured one from the Crystallography Open Database"}, "ground_state": {"method": "r²SCAN+rVV10", "program": "our DFT code", "energy_above_hull_meV_per_atom": 91, "magnetic_order": "none"}, "notes_on_the_results": {"notes": ["The remaining notes are on the crystal's structure and ground state.", "In our tests on crystals of molecules, so narrow a gap in r²SCAN+rVV10 was typically 25 to 40% narrower than HSE06's, which may itself be too narrow."]}, "run_times": {"this_property": ["Our DFT code, r²SCAN+rVV10 single point with Bader charges (22 atoms, 120 k-points): 28 s on 16 vCPUs (Intel Xeon)."]}}